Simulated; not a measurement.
{"formula": "Y3Mg3Ir2Pd", "space_group": "P-62m", "property": "surface energy and work function", "of": {"face": "(1 1 -2 0)", "terminations": ["2 Mg, with Ir2Pd at 0.91 Å beneath it as cut", "Mg, with 2 Y at 0.29 Å beneath it as cut"]}, "method": {"name": "r²SCAN on a slab", "program": "dft", "known_error": "In our r²SCAN tests, work functions were 0.2 eV too low on average and up to 0.7 (37 faces of 16 crystals), and five elements' mean surface energies within 21% of measurement; compounds' are untested."}, "notes": ["The surface stress is rough: in our test on one face of a metal, it went from 0.8 to 1.9 N/m with the mesh and the thickness.", "The cut breaks 19.7 Y–Mg (3.17 to 3.33 Å), 7.9 Mg–Ir (2.82 Å), 7.9 Y–Ir (2.98 Å) and 2.0 Y–Pd (3.07 Å) bonds per nm², for the two new faces together.", "The slab's two sides differ, so its energy and stress are their means, and any pair of numbers is in the order of the terminations.", "The slab is bare and stoichiometric. A learned potential (PET-OMat) chose its cut and starting positions, from which r²SCAN relaxed it, with its middle held. A reconstruction may have been missed, and no other thickness was tried.", "The values leave out spin–orbit coupling."], "structure": {"cell": {"a": 7.364, "c": 3.981}, "sites": [["Y", "3f", 0.4168, 0, 0], ["Mg", "3g", 0.752, 0, 0.5], ["Ir", "2d", "1/3", "2/3", 0.5], ["Pd", "1a", 0, 0, 0]], "relaxed_in": "r²SCAN", "starting_structure": "a calculated one from the Open Quantum Materials Database", "slab": {"atoms": 27, "thickness_A": 11.0, "surface_cell": {"a": 3.98, "b": 12.75, "gamma": 90.0}}}, "values": {"mean_surface_energy_J_per_m2": 1.16, "work_function_eV": [3.59, 3.05], "mean_tensile_surface_stress_averaged_over_directions_N_per_m": 1.8, "outer_atoms_move_out_from_slab_middle_A": [{"Mg": 0.03}, {"Mg": 0.08}]}, "ground_state": {"method": "r²SCAN", "program": "dft", "energy_above_hull_meV_per_atom": 0, "magnetic_order": "none"}, "notes_on_the_results": {"notes": ["Another cut of this face gives 1.19 J/m², as the mean of its two sides."]}, "run_times": {"this_property": ["The learned potential PET-OMat, first guess at the structure, which DFT may not use (9 atoms): 6 s on 4 vCPUs (AMD EPYC).", "The learned potential PET-OMat, screening and relaxations of candidate slabs, 3 runs (at most 112 atoms): from 20 s (1 face) to 3.6 min (10 faces) on 16 vCPUs (AMD EPYC), summing to 4.6 min.", "r²SCAN relaxation in a fixed cell, 5 runs (cell with vacuum): from 32 s (27 atoms, 25 k-points, 4 steps) to 3.2 min (54 atoms, 20 k-points, 5 steps) on 16 vCPUs (Intel Xeon), summing to 7.6 min.", "r²SCAN single point, 7 runs: from 34 s (27 atoms, 64 k-points, cell with vacuum) to 4.2 min (54 atoms, 42 k-points, cell with vacuum) on 16 vCPUs (Intel Xeon), summing to 12 min.", "r²SCAN single point, 3 runs (9 atoms): from 45 s (1,088 k-points) to 2.8 min (1,260 k-points) on 4 vCPUs (Intel Xeon), summing to 6.3 min.", "Together these used 6.9 vCPU-hours.", "These runs were for 5 cuts of its faces together."]}}